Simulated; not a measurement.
{"formula": "MgGaAl2", "space_group": "P4/mmm", "property": "Bader charges", "method": {"name": "r²SCAN, with Bader's analysis of the density", "program": "our DFT code", "known_error": "In our tests on over 100 crystals, our DFT code's and VASP's mean charges of an element differed by 0.01 e in the median, and by about 0.3 e at most, in perchlorates, where our DFT code's match a calculation with all the electrons."}, "notes": ["A Bader charge is not an oxidation state: in a salt it's usually smaller, and in an alloy it also counts how the atoms share the space.", "Our own script averages the atoms' charges, and gives any maximum of the density on a bond between two like atoms of a non-metal or metalloid to those atoms.", "Electrons between the atoms, as in an electride, count as an atom's unless the density has a maximum there."], "structure": {"cell": {"a": 4.068, "c": 4.163}, "sites": [["Mg", "1a", 0, 0, 0], ["Ga", "1c", 0.5, 0.5, 0], ["Al", "2e", 0, 0.5, 0.5]], "relaxed_in": "r²SCAN", "starting_structure": "a calculated one from the Alexandria database"}, "values": {"mean_charges_e": {"Mg": 1.57, "Ga": -1.17, "Al": -0.2}, "mean_basin_volumes_Å3": {"Mg": 5.9, "Ga": 24.1, "Al": 19.4}}, "ground_state": {"method": "r²SCAN", "program": "our DFT code", "energy_above_hull_meV_per_atom": 86, "magnetic_order": "none"}, "run_times": {"this_property": ["Our DFT code, r²SCAN single point with Bader charges (4 atoms, 3,042 k-points): 12 s on 4 vCPUs (AMD EPYC)."]}}